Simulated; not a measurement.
{"step": "CH3CH2OH* + Cl* → CH3CH2O* + HCl*", "face": "Mo(110)", "about": "Part of a network of reactions for the thermal atomic layer deposition of Mo on itself. The slab was cut from the crystal at rev-vdW-DF2's lattice (a = 3.149 Å), and is 6.7 Å thick, with its lowest 50% of atoms held. In rev-vdW-DF2's tests of this slab with Cl, CO and an adatom, a finer k-mesh than the energies' moved an energy of adsorption by up to 0.03 eV (1.5%), a wider cell (where the site was the same) by 0.02 eV (0.8%), and more held layers by 0.02 eV (0.9%), where the percentages are of those energies' mean size. ", "method": "Plane-wave PAW DFT in our DFT code. rev-vdW-DF2 made the structures and vibrations, from starts that learned potentials proposed, and r²SCAN+rVV10, optB88-vdW and RPBE are single points on those structures. optB88-vdW is close kin to rev-vdW-DF2, so their agreement shows little, and RPBE has no dispersion, so it binds large fragments too weakly. A star marks what is adsorbed. Each fragment is alone in its cell on a clean face, where a film that grows is crowded and rough. Energies are electronic, with no zero-point energy unless they say so. The slab is Mo64, with its lowest 32 atoms held, in a cell of 1.12 nm² by 25 Å, with a dipole correction. Its k-mesh is 2×2 shifted for structures and 3×3 for energies, which are extrapolated from a Gaussian smearing of 0.2 eV. Each energy had a search for lower electronic states. rev-vdW-DF2's also tested for a magnet, and the other methods have spin only where it found one. Wavenumbers are with the slab held still, so by the reduced mass the stretch of a bond to one of its atoms is too low, by up to about half where that atom is much the lighter. Reactants and products are each at their lowest found, and apart, from runs that aren't among those timed here. Atoms count as bonded within 1.22 times the sum of their covalent radii plus 0.1 Å, and hollows of different stacking aren't told apart.", "search": "The learned potential PET-MAD began 36 scans and 80 guesses with the bonds half made, and refined the lowest. Another learned potential climbed from 32 copies of the lowest tops. DFT tried 1 of the lowest paths, and a lower one may exist. Moves between sites and conformers are taken to be faster than the step. One calculator jumped between all these structures, which is the likely cause of any warning on its trajectory's energy.", "known_errors": ["Against 15 barriers of small molecules on Ru, Rh, Ir and NiAl, derived from measurements (three are those of functionals that match molecular beams, one of them RPBE), the mean absolute error was 0.41 eV (46% of the mean size) in rev-vdW-DF2, 0.50 (55%) in r²SCAN+rVV10, 0.35 (39%) in optB88-vdW and 0.16 (18%) in RPBE. On average rev-vdW-DF2 put the 7 from the gas 0.56 eV (77%) too low, the 5 splittings on the surface 0.29 eV (31%) too low and the 3 recombinations 0.28 eV (22%) too high. In rev-vdW-DF2, 29 differences between them of over 0.2 eV (0.87 on average) were 58% off, and 86% had the right sign. So rev-vdW-DF2 missed our pass mark (0.2 eV and 25%, with differences under 50% off and 85% right in sign). RPBE met it. Trends between faces are barely tested. No measured case had a halogen, a precursor or a large ligand, or was on Mo or a silicide.", "A random 162 steps were searched again on PET-MAD alone, about three times as hard and from another seed. In rev-vdW-DF2 its top was over 0.1 eV lower (about 14% of a typical barrier) in 24, and that much higher in 11. Only 10 of the lower ones were converged saddles that lead to the products, and those were at most 0.5 eV lower.", "As a test of the program alone, VASP made r²SCAN+rVV10 single points on the same structures for 1099 steps of smaller fragments without spin. Its barriers differed from our DFT code's by a mean 0.004 eV (0.6% of their mean size), and by at most 0.03."], "outcome": "The top is a saddle that was converged on DFT's forces, with a negative curvature along its mode. DFT relaxations from its two sides gave the structures before and after it. Those could stop at 0.05 eV/Å, so either may be a shelf and no true minimum.", "top_above_the_reactants_eV": {"r²SCAN+rVV10": 1.36, "optB88-vdW": 1.26, "RPBE": 1.43}, "reaction_energy_eV": {"rev-vdW-DF2": 0.88, "r²SCAN+rVV10": 0.96, "optB88-vdW": 0.84, "RPBE": 0.86, "range": "0.12 eV, 14% of their mean size (0.12 eV without RPBE)", "signs": "agree"}, "rates": {"about": "By transition-state theory, at kT/h over the highest in free energy of the top and the two sides, with no tunnelling, diffusion or count of equivalent paths. Where two fragments meet, a constant is per site, and is to be multiplied by both coverages. The adsorbate's atoms vibrate harmonically on a rigid slab, with imaginary modes and those under 50 cm⁻¹ raised to that, which understates the entropy of what is loosely bound.", "°C": [200, 300, 400], "forward": {"rev-vdW-DF2_zero_point_change_to_the_top_eV": -0.14, "rev-vdW-DF2_prefactor_over_the_top_at_300_°C_per_s": "1.5e+13", "log10_rate_constant_per_s": {"rev-vdW-DF2": [0.9, 3.1, 4.6], "r²SCAN+rVV10": [0.1, 2.4, 4.1], "optB88-vdW": [1.2, 3.3, 4.8], "RPBE": [-0.7, 1.8, 3.5], "range": [1.9, 1.5, 1.3], "range_without_RPBE": [1.1, 0.9, 0.7]}}, "backward": {"rev-vdW-DF2_zero_point_change_to_the_top_eV": -0.02, "rev-vdW-DF2_prefactor_over_the_top_at_300_°C_per_s": "9.8e+11", "log10_rate_constant_per_s": {"rev-vdW-DF2": [7.9, 8.6, 9.1], "r²SCAN+rVV10": [7.9, 8.6, 9.1], "optB88-vdW": [7.7, 8.5, 9.0], "RPBE": [6.1, 7.1, 7.9], "range": [1.8, 1.5, 1.2], "range_without_RPBE": [0.2, 0.1, 0.1]}}}, "in_rev-vdW-DF2": {"apart": {"CH3CH2OH*": "O to 2 Mo", "Cl*": "Cl to 3 Mo", "CH3CH2O*": "O to 3 Mo", "HCl*": "Cl to 1 Mo"}, "along_the_path": {"before": {"parting_O8–H9_Å": 0.99, "forming_H9–Cl10_Å": 2.4, "bonded": "O to 2 Mo; Cl to 3 Mo"}, "top": {"eV_against_the_top_on_the_structures_mesh": 0.0, "parting_O8–H9_Å": 1.91, "forming_H9–Cl10_Å": 1.34, "bonded": "O to 3 Mo; Cl to 2 Mo"}, "after": {"eV_against_the_top_on_the_structures_mesh": -0.2, "parting_O8–H9_Å": 3.21, "forming_H9–Cl10_Å": 1.35, "bonded": "O to 3 Mo; Cl to 2 Mo"}}, "at_the_top": {"bonds_to_the_slab_Å": {"O8–Mo(s)": [2.19, 2.2, 2.51], "Cl10–Mo(s)": [2.69, 2.76]}, "own_bonds_Å": {"C1–C5": 1.51, "C5–O8": 1.46, "H9–Cl10": 1.34}, "bader_charge_e": -0.7, "bader_charges_e": {"C1": 0.01, "C5": 0.43, "O8": -1.15, "Cl10": -0.38}, "work_function_eV": {"clean": 4.84, "with_it": 3.98}, "d_band_centre_of_the_bonded_atoms_when_clean_eV": -0.21, "largest_move_of_a_slab_atom_Å": 0.12, "wavenumbers_cm-1": "250i 48 67 73 83 117 133 191 247 285 393 467 482 783 831 981 1072 1122 1246 1331 1359 1419 1428 1457 2234 2897 2918 2937 2987 3011"}}, "run_times": ["a search for a fragment's poses with the learned potential PET-MAD (73 atoms): 307 s on 16 vCPUs (AMD EPYC).", "a search for a step's saddles with the learned potential PET-MAD (74 atoms): 1,559 s on 16 vCPUs (AMD EPYC).", "rev-vdW-DF2 search for a saddle and its ends in our DFT code, with the learned potential PET-MAD choosing the steps, 2 runs (74 atoms): 733 to 896 s each on 16 vCPUs (AMD EPYC).", "rev-vdW-DF2 relaxation of a slab in our DFT code (64 atoms): 29 s on 16 vCPUs (AMD EPYC).", "rev-vdW-DF2 single point on a slab in our DFT code, with a search for lower electronic states, 3 runs (64 to 74 atoms): 20 to 413 s each on 16 vCPUs (AMD EPYC).", "r²SCAN+rVV10 single point on a slab in our DFT code, with a search for lower electronic states, 2 runs (64 to 74 atoms): 166 to 216 s each on 16 vCPUs (AMD EPYC).", "optB88-vdW single point on a slab in our DFT code, with a search for lower electronic states, 2 runs (64 to 74 atoms): 41 to 90 s each on 16 vCPUs (AMD EPYC).", "RPBE single point on a slab in our DFT code, with a search for lower electronic states, 2 runs (64 to 74 atoms): 45 to 62 s each on 16 vCPUs (AMD EPYC).", "searches for saddles and their ends with a learned potential, and not DFT (74 atoms): 12 s on one shared H100.", "rev-vdW-DF2 force constants of an adsorbate by finite differences in our DFT code, 2 runs (74 atoms): 529 to 833 s each on 16 vCPUs (AMD EPYC)."]}